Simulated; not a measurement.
{"formula": "Hg3SeS2", "space_group": "Cc", "property": "Seebeck coefficient against doping and temperature", "of": {"carriers": "holes"}, "method": {"name": "Boltzmann equation at a constant relaxation time, on HSE06's bands with spin–orbit coupling, as our own script fitted them to its levels and r²SCAN's", "program": "The DFT code and BoltzTraP2 26.3.1", "known_error": "In our tests on five undoped semimetals at 300 K, it had the wrong sign in two, and missed the measured coefficients by 8 to 79 μV/K, while it gave another, Fe₂VAl, a false gap of about 1 eV. In later tests with the DFT code on ScAs and WSi₂, whose bands overlap by over 1 eV, it had the right signs, and missed their small coefficients by up to 7 μV/K. In our tests on 16 doped crystals with gaps under 1 eV in r²SCAN, it missed 66 measured coefficients by 20 μV/K in the median, and nine in ten by under 70."}, "notes": ["BoltzTraP2 interpolated the bands from 373 k-points that symmetry leaves distinct, and misses further points near the edges by about 4 meV.", "The undoped values hang on the gap, and the coefficient above all on the assumption that electrons and holes have the same relaxation time. At 300 K they hold only for a perfect crystal, since a real one's defects can outnumber so few carriers.", "Each mass is that of one parabolic band with as many holes and the same conductivity or Seebeck coefficient. Those are of the holes alone, and count the undoped crystal's own among them.", "The values without an axis are for grains of all orientations side by side. In so low a symmetry the axes are the conductivity's principal ones, which are found anew at each doping and temperature.", "While one sign of carrier conducts, the coefficient depends on how the relaxation time changes with energy, and not on its length. The second set of values has scattering in proportion to the density of states, which in doped crystals missed measurements by more, nearly always falling short, and sometimes had the wrong sign.", "Doping only moves the Fermi level in the static crystal's bands, which is crude at 10²¹ per cm³. Phonon drag and polarons are left out, and whether the crystal can be so doped or so heated isn't calculated."], "caution": "Some of these results are doubtful; see the notes after them.", "structure": {"cell": {"a": 7.319, "b": 12.686, "c": 7.314, "beta": 109.46}, "sites": [["Hg", "4a", 0, 0.0821, 0], ["Hg", "4a", 0.0131, 0.2441, 0.5035], ["Hg", "4a", 0.0138, 0.4093, 0.0145], ["Se", "4a", 0.3844, 0.0843, 0.1299], ["S", "4a", 0.3835, 0.2535, 0.632], ["S", "4a", 0.3836, 0.4171, 0.1302]], "relaxed_in": "r²SCAN+rVV10", "starting_structure": "a calculated one from the Alexandria database"}, "values": {"seebeck_coefficient_microvolt_per_K": null}, "ground_state": {"method": "r²SCAN+rVV10", "program": "dft", "energy_above_hull_meV_per_atom": 38, "magnetic_order": "none"}, "notes_on_the_results": {"notes": ["The fit to HSE06's levels misses by more than our check allows. So the figures are only a guide, and aren't counted as this crystal's values.", "The bands are r²SCAN's, corrected by a fit to HSE06's own levels at 62 k-points. Near the edges the fit misses a point that is left out of it by about 46 meV, on average.", "The bands have a gap of 0.15 eV, against next to no gap or overlap in r²SCAN with spin–orbit coupling. HSE06 was made self-consistent on a thin k-mesh, which can widen a narrow gap by about 0.05 eV.", "Within 0.3 eV of their top, the valence bands have maxima at a point near k = (0, 0.07, 0) (one valley, in one spin–orbit branch), at Γ (one valley, shared by 3 bands of one spin, 0.02 eV lower) and at Γ (one valley, 0.10 eV lower). Here k is in the reciprocal axes of the conventional cell. Near the valence band's top the fit misses one of HSE06's own levels by 25 meV, so a valley there may be only the fit's, and the holes' masses and coefficients may be well off. Valleys with a barrier of under 15 meV between them count as one. Where the coupling parts the spins, a valley that is named for a point may lie beside it.", "If the real crystal has a gap, even HSE06 may leave it too narrow or closed, since the structure was relaxed without one, which can move the bonds that set it.", "The undoped crystal's own electrons and holes change the coefficient by 10 μV/K or more up to 10¹⁸ per cm³ at 300 K, up to 10¹⁹ at 600 K and up to 10²⁰ at 900 K, and the second set's often at heavier doping and lower temperature too. Those values, of which some even have their sign reversed, hang on the gap, and on giving electrons and holes the same relaxation time.", "The highest power factor is sought among the dopings of 10¹⁷ to 10²¹ per cm³ that give the coefficient the carriers' own sign, and leave the Fermi level within 0.5 eV of the gap. At 300 K its coefficient is under 100 μV/K in size, so the carriers' own conduction of heat would leave a poor thermoelectric.", "The remaining notes are on the crystal's structure and ground state.", "The ground state's bands, in r²SCAN+rVV10, touch or overlap only slightly, and that functional can close a real gap."]}, "run_times": {"this_property": ["r²SCAN single point, 2 runs (12 atoms): 14 s (36 k-points) and 5.3 min (288 k-points) on 4 vCPUs.", "r²SCAN single point with band energies (12 atoms, 135 k-points, bands at 241 k-points): 4 s on one H100 GPU.", "r²SCAN single point with band energies, 2 runs (12 atoms, 135 k-points): 28 s (bands at 10 k-points) and 63 s (bands at 5 k-points) on 4 vCPUs.", "r²SCAN+SOC single point with band energies, 8 runs (12 atoms, 192 k-points): from 80 s (bands at 8 k-points) to 2.5 min (bands at 84 k-points) on 16 vCPUs (AMD EPYC), summing to 16 min.", "Gaussian-process model of a hybrid's correction to the bands, 5 runs: 2 to 3 s each on 4 vCPUs (AMD EPYC), summing to 13 s.", "HSE06+SOC single point with band energies, 8 runs (12 atoms, 18 k-points, light settings): from 2.0 min to 3.5 min (both of those: bands at 6 k-points) on 32 vCPUs (AMD EPYC), summing to 22 min.", "BoltzTraP2, band interpolation and Boltzmann transport (12 atoms, 12 bands, 373 irreducible k-points): 19 s on 4 vCPUs (AMD EPYC).", "BoltzTraP2, band interpolation and search for valleys (12 atoms, 12 bands, 373 irreducible k-points): 16 s on 4 vCPUs (AMD EPYC).", "Together these used 17 vCPU-hours and 4 s of an H100."]}}